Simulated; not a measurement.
{"formula": "Ba6PI3Br2", "space_group": "C2/m", "property": "plasma frequency and Fermi velocity", "method": {"name": "r²SCAN+rVV10", "program": "The DFT code and BoltzTraP2 26.3.1", "known_error": "In our tests on 28 metals, its plasma frequencies missed the measured ones by 13% in the median and were mostly too high, most of all in the magnets Fe and FeSn, at 1.7 and 2.6 times the measured."}, "notes": ["BoltzTraP2 interpolated the bands from 2904 irreducible k-points. The sums over the Fermi surface are at 300 K, without spin–orbit coupling. The plasma frequency is Drude's, unscreened. All electrons are taken to have one mean free path λ, which isn't calculated. Correlations that make electrons heavier are left out."], "structure": {"cell": {"a": 8.141, "b": 14.133, "c": 8.457, "beta": 108.78}, "sites": [["Ba", "4i", 0.2419, 0, 0.7768], ["Ba", "8j", 0.2308, 0.1588, 0.2168], ["P", "2a", 0, 0, 0], ["I", "2d", 0, 0.5, 0.5], ["I", "4h", 0, 0.1727, 0.5], ["Br", "4g", 0, 0.3343, 0]], "relaxed_in": "r²SCAN+rVV10", "starting_structure": "a calculated one from the Alexandria database"}, "values": {"plasma_frequency_eV": 2.85, "rms_fermi_velocity_1e5_m_per_s": 4.96, "resistivity_times_mean_free_path_1e-16_ohm_m2": 31.6, "lowest_plasma_frequency_eV": 2.68, "highest_plasma_frequency_eV": 2.99, "resistivity_times_mean_free_path_along_best_axis_1e-16_ohm_m2": 29.5, "resistivity_times_mean_free_path_along_worst_axis_1e-16_ohm_m2": 34.8}, "ground_state": {"method": "r²SCAN+rVV10", "program": "dft", "energy_above_hull_meV_per_atom": 29, "magnetic_order": "none"}, "notes_on_the_results": {"notes": ["The plasma frequency is 2.99 eV at 6° from a, 2.87 along b and 2.68 at 6° from the normal to the ab plane, with a root mean square of 2.85. On their own k-mesh, these sums have 0.48 states per eV and atom at the Fermi level.", "The resistivity times λ is 29.5 × 10⁻¹⁶ Ω m² at 5° from the normal to the bc plane, 30.8 along b and 34.8 at 5° from c, with a harmonic mean of 31.6."]}, "run_times": {"this_property": ["r²SCAN+rVV10 single point with band energies, 9 runs (12 atoms, 108 k-points): from 11 s (bands at 55 k-points) to 90 s (bands at 2,904 k-points) on 16 vCPUs, summing to 4.7 min.", "BoltzTraP2, band interpolation and Boltzmann transport, 5 runs (12 atoms, 6 bands): from 4 s (55 irreducible k-points) to 44 s (2,904 irreducible k-points) on 4 vCPUs (AMD EPYC), summing to 64 s.", "Together these used 80 vCPU-minutes."]}}